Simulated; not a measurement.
{"step": "CHCHCHCHCHC* → CHCHCH* + CHCHC*", "face": "TiN(100)", "about": "Part of a network of reactions for the thermal atomic layer deposition of TiN on itself. The slab was cut from the crystal at rev-vdW-DF2's lattice (a = 4.230 Å), and is 6.4 Å thick, with its lowest 50% of atoms held and N and Ti outermost. In rev-vdW-DF2 it had the lowest surface energy of 6 endings with the film's own formula, of 6 low-index faces that aren't polar, each in its smallest cell. In rev-vdW-DF2's tests of this slab with Cl, CO and an adatom, a finer k-mesh than the energies' moved an energy of adsorption by up to 0.03 eV (1.4%), a wider cell (where the site was the same) by 0.010 eV (0.5%), and more held layers by 0.12 eV (6.2%), where the percentages are of those energies' mean size. Its low work function can bring the program's warning of density in the vacuum, but 7.5 Å more vacuum moved the energies of NH₃, NH₂ and Br by under 0.001 eV (0.1% of their binding). Vibrations are taken on a rigid slab, so by the reduced mass the stretch of a bond to one of its N, other than H's, can be a quarter or more too low.", "method": "Plane-wave PAW DFT in our DFT code. rev-vdW-DF2 made the structures and vibrations, from starts that learned potentials proposed, and r²SCAN+rVV10, optB88-vdW and RPBE are single points on those structures. optB88-vdW is close kin to rev-vdW-DF2, so their agreement shows little, and RPBE has no dispersion, so it binds large fragments too weakly. A star marks what is adsorbed. Each fragment is alone in its cell on a clean face, where a film that grows is crowded and rough. Energies are electronic, with no zero-point energy unless they say so. The slab is Ti48N48, with its lowest 48 atoms held, in a cell of 1.07 nm² by 22.5 Å, with a dipole correction. Its k-mesh is 2×2 shifted for structures and 3×3 for energies, which are extrapolated from a Gaussian smearing of 0.2 eV. Each energy had a search for lower electronic states. rev-vdW-DF2's also tested for a magnet, and the other methods have spin only where it found one. Wavenumbers are with the slab held still, so by the reduced mass the stretch of a bond to one of its atoms is too low, by up to about half where that atom is much the lighter. Reactants and products are each at their lowest found, and apart, from runs that aren't among those timed here. Atoms count as bonded within 1.22 times the sum of their covalent radii plus 0.1 Å, and hollows of different stacking aren't told apart.", "search": "The learned potential PET-MAD began 18 scans and 40 guesses with the bonds half made, and refined the lowest, which it also tried at 24 other places. Another learned potential climbed from 32 copies of the lowest tops. DFT tried 2 of the lowest paths, and a lower one may exist. Moves between sites and conformers are taken to be faster than the step. One calculator jumped between all these structures, which is the likely cause of any warning on its trajectory's energy.", "known_errors": ["Against 15 barriers of small molecules on Ru, Rh, Ir and NiAl, derived from measurements (three are those of functionals that match molecular beams, one of them RPBE), the mean absolute error was 0.41 eV (46% of the mean size) in rev-vdW-DF2, 0.50 (55%) in r²SCAN+rVV10, 0.35 (39%) in optB88-vdW and 0.16 (18%) in RPBE. On average rev-vdW-DF2 put the 7 from the gas 0.56 eV (77%) too low, the 5 splittings on the surface 0.29 eV (31%) too low and the 3 recombinations 0.28 eV (22%) too high. In rev-vdW-DF2, 29 differences between them of over 0.2 eV (0.87 on average) were 58% off, and 86% had the right sign. So rev-vdW-DF2 missed our pass mark (0.2 eV and 25%, with differences under 50% off and 85% right in sign). RPBE met it. Trends between faces are barely tested. No measured case had a halogen, a precursor or a large ligand, or was on Mo or a silicide.", "A random 162 steps were searched again on PET-MAD alone, about three times as hard and from another seed. In rev-vdW-DF2 its top was over 0.1 eV lower (about 14% of a typical barrier) in 24, and that much higher in 11. Only 10 of the lower ones were converged saddles that lead to the products, and those were at most 0.5 eV lower.", "As a test of the program alone, VASP made r²SCAN+rVV10 single points on the same structures for 1099 steps of smaller fragments without spin. Its barriers differed from our DFT code's by a mean 0.004 eV (0.6% of their mean size), and by at most 0.03."], "outcome": "The top is a saddle that was converged on DFT's forces, with a negative curvature along its mode. DFT relaxations from its two sides gave the structures before and after it. Those could stop at 0.05 eV/Å, so either may be a shelf and no true minimum.", "top_above_the_reactants_eV": {"rev-vdW-DF2": 1.82, "r²SCAN+rVV10": 1.84, "optB88-vdW": 1.88, "RPBE": 2.12, "range": "0.30 eV, 16% of their mean size (0.06 eV without RPBE)"}, "reaction_energy_eV": {"rev-vdW-DF2": 1.42, "r²SCAN+rVV10": 1.22, "optB88-vdW": 1.28, "RPBE": 1.23, "range": "0.20 eV, 16% of their mean size (0.20 eV without RPBE)", "signs": "agree"}, "rates": {"about": "By transition-state theory, at kT/h over the highest in free energy of the top and the two sides, with no tunnelling, diffusion or count of equivalent paths. Where two fragments meet, a constant is per site, and is to be multiplied by both coverages. The adsorbate's atoms vibrate harmonically on a rigid slab, with imaginary modes and those under 50 cm⁻¹ raised to that, which understates the entropy of what is loosely bound.", "°C": [200, 300, 400], "forward": {"rev-vdW-DF2_zero_point_change_to_the_top_eV": -0.07, "rev-vdW-DF2_prefactor_over_the_top_at_300_°C_per_s": "1.9e+12", "log10_rate_constant_per_s": {"rev-vdW-DF2": [-6.4, -3.1, -0.8], "r²SCAN+rVV10": [-6.6, -3.3, -0.9], "optB88-vdW": [-7.0, -3.6, -1.2], "RPBE": [-9.5, -5.7, -3.0], "range": [3.1, 2.6, 2.2], "range_without_RPBE": [0.6, 0.5, 0.4]}}, "backward": {"rev-vdW-DF2_zero_point_change_to_the_top_eV": 0.06, "rev-vdW-DF2_prefactor_over_the_top_at_300_°C_per_s": "4.2e+11", "log10_rate_constant_per_s": {"rev-vdW-DF2": [6.8, 7.6, 8.2], "r²SCAN+rVV10": [4.5, 5.7, 6.5], "optB88-vdW": [4.7, 5.9, 6.7], "RPBE": [1.7, 3.4, 4.5], "range": [5.1, 4.2, 3.7], "range_without_RPBE": [2.3, 1.9, 1.7]}}}, "in_rev-vdW-DF2": {"apart": {"CHCHCHCHCHC*": "C to 1 N and 2 Ti; C to 1 Ti (×2); H to 1 Ti", "CHCHCH*": "C to 1 Ti (×2)", "CHCHC*": "C to 1 N and 3 Ti; C to 1 Ti"}, "along_the_path": {"before": {"eV_against_the_top_on_the_structures_mesh": -0.8, "parting_C4–C6_Å": 1.55, "bonded": "C to 1 N and 2 Ti (×2); C to 1 Ti (×2); H to 1 Ti"}, "top": {"eV_against_the_top_on_the_structures_mesh": 0.0, "parting_C4–C6_Å": 2.54, "bonded": "C to 1 N and 2 Ti (×2); C to 1 Ti (×2)"}, "after": {"eV_against_the_top_on_the_structures_mesh": -0.03, "parting_C4–C6_Å": 2.82, "bonded": "C to 1 N and 2 Ti (×2); C to 1 Ti (×2); C to 2 Ti"}}, "at_the_top": {"bonds_to_the_slab_Å": {"C1–N(s)": [1.41], "C1–Ti(s)": [2.04, 2.34], "C4–Ti(s)": [2.12], "C6–N(s)": [1.42], "C6–Ti(s)": [2.33, 2.54], "C10–Ti(s)": [2.13]}, "own_bonds_Å": {"C1–C2": 1.42, "C2–C4": 1.39, "C6–C8": 1.46, "C8–C10": 1.36}, "bader_charge_e": -0.94, "bader_charges_e": {"C1": -0.15, "C2": -0.12, "C4": -0.33, "C6": 0.15, "C8": -0.07, "C10": -0.39}, "work_function_eV": {"clean": 3.17, "with_it": 3.66}, "d_band_centre_of_the_bonded_atoms_when_clean_eV": 0.79, "largest_move_of_a_slab_atom_Å": 0.29, "wavenumbers_cm-1": "37 139 196 246 248 305 397 412 423 485 592 623 664 710 731 777 803 906 924 1000 1025 1096 1173 1255 1262 1366 1398 1483 2706 2972 2973 3005 3022", "structure_Å": "C1 0.00 0.00 1.18; C2 0.31 0.91 2.23; H3 0.72 0.52 3.17; C4 -0.06 2.24 2.03; H5 0.09 2.95 2.86; C6 -2.52 1.99 1.44; H7 -2.27 0.95 1.79; C8 -3.03 2.87 2.49; H9 -2.94 2.50 3.52; C10 -3.49 4.10 2.13; H11 -3.85 4.76 2.94; Ti(s) 1.73 0.97 -0.07; Ti(s) 0.05 -1.61 -0.08; N(s) -0.44 0.59 -0.02; Ti(s) -0.78 2.77 0.10; Ti(s) -2.57 0.00 -0.14; N(s) -2.91 2.21 0.10; Ti(s) -3.38 4.43 0.03"}}, "doubts": ["Some of these results are doubtful; see the notes after them."], "notes_on_the_results": {"doubts": ["On a rigid slab the saddle has no imaginary mode, so its lowest one is left out of the rates."]}, "run_times": ["a search for a fragment's poses with the learned potential PET-MAD (107 atoms): 601 s on 16 vCPUs (AMD EPYC).", "a search for a step's saddles with the learned potential PET-MAD (107 atoms): 995 s on 16 vCPUs (Intel Xeon).", "rev-vdW-DF2 search for a saddle and its ends in our DFT code, with the learned potential PET-MAD choosing the steps (107 atoms): 420 s on 16 vCPUs (AMD EPYC).", "rev-vdW-DF2 relaxation of a slab in our DFT code (96 atoms): 72 s on 16 vCPUs (Intel Xeon).", "rev-vdW-DF2 single point on a slab in our DFT code, with a search for lower electronic states, 3 runs (96 to 107 atoms): 50 to 770 s each on 16 vCPUs (AMD EPYC, Intel Xeon).", "r²SCAN+rVV10 single point on a slab in our DFT code, with a search for lower electronic states, 2 runs (96 to 107 atoms): 131 to 260 s each on 16 vCPUs (AMD EPYC, Intel Xeon).", "optB88-vdW single point on a slab in our DFT code, with a search for lower electronic states, 2 runs (96 to 107 atoms): 105 to 180 s each on 16 vCPUs (Intel Xeon).", "RPBE single point on a slab in our DFT code, with a search for lower electronic states, 2 runs (96 to 107 atoms): 47 to 87 s each on 16 vCPUs (Intel Xeon).", "searches for saddles and their ends with a learned potential, and not DFT (107 atoms): 23 s on one shared H100.", "rev-vdW-DF2 force constants of an adsorbate by finite differences in our DFT code, 2 runs (107 atoms): 475 to 835 s each on 16 vCPUs (AMD EPYC, Intel Xeon)."]}